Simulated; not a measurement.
{"formula": "C5H5O3N", "space_group": "P-1", "property": "relaxed structure and formation energy", "method": {"name": "r²SCAN+rVV10", "program": "dft", "known_error": "On molecular and organic crystals with hydrogen in our tests, none with a Hubbard U, it put 14 formation energies 0.1 eV per atom below their measured enthalpies, and made volumes 5% too small, on average. Its competing phases and elements may have used any of our builds. Put on one zero, their energies agreed within 0.13 meV per atom in nine of ten, but about one magnetic run in fifty ended in another state."}, "notes": ["The hull is built from a list of measured and predicted phases of these elements, in the same method. Most of those were relaxed by a learned potential and then loosely by DFT, which in a few left the potential's cell as it was.", "The formation energy leaves out zero-point energy, which matters with so much hydrogen.", "The cohesive energy is relative to free atoms, and not to free molecules.", "An organic compound can lie far above the hull and still keep, since its bonds change only over high barriers.", "A label such as C1 counts that element's sites, in the structure's order.", "The formation energy is relative to graphite, H₂ molecules, O₂ molecules and N₂ molecules.", "In a crystal of molecules, the gap in r²SCAN+rVV10 was typically 35 to 45% narrower than by G₀W₀ in our tests."], "values": {"formation_energy_eV_per_atom": -0.373, "energy_above_hull_meV_per_atom": 316, "cohesive_energy_eV_per_atom": 4.91, "band_gap_eV": 3.65, "gap_is_direct": false, "least_direct_gap_eV": 3.79, "density_g_per_cm3": 1.67, "volume_Å3_per_atom": 9.03, "magnetic_order": "none", "dimensions_of_bonding": 0, "is_polar": false, "nearest_neighbours_Å": {"H–O": 1.02, "C–H": 1.08, "C–O": 1.23, "C–N": 1.32}, "neighbours": {"C1": "1 H at 1.08 Å and 2 C at 1.36 and 1.41 Å (C–C–C 104°)", "C2": "1 N at 1.32 Å and 2 C at 1.41 and 1.48 Å", "C3": "1 O at 1.36 Å and 2 C at 1.36 and 1.47 Å", "C4": "2 O at 1.23 and 1.31 Å (125° apart) and 1 C at 1.48 Å", "C5": "3 H at 1.09 Å and 1 C at 1.47 Å", "H1, H2, H3 and H4": "1 C at 1.08 to 1.09 Å", "H5": "1 O at 1.02 Å, facing 1 O at 1.57 Å (O–H···O 178°)", "O1": "1 C at 1.36 Å and 1 N at 1.38 Å (C–O–N 110°)", "O2": "1 C at 1.23 Å", "O3": "1 H at 1.02 Å and 1 C at 1.31 Å", "N": "1 C at 1.32 Å and 1 O at 1.38 Å (C–N–O 105°)"}, "lowest_mixture_of_other_formulas": [{"formula": "NH4HCO3", "space_group": "Pccn", "share_of_atoms": 0.714, "formation_energy_eV_per_atom": -0.965, "structure_is_from": "the Materials Project"}, {"formula": "C", "share_of_atoms": 0.286}], "energy_above_that_mixture_meV_per_atom": 316}, "measured": ["Measured at an unlisted temperature: a = 4.912 Å, b = 5.691 Å, c = 10.464 Å, α = 82.21°, β = 79.72° and γ = 78.96° (Pan et al., Acta Crystallographica E, 2011; COD 2231949). The relaxed volume is 10.0% smaller. In the measured cell, the relaxed fractional coordinates put every atom but H within 0.09 Å of its measured place, and every H within 0.38 Å. A measured place of H is often rough, above all where it was found with X-rays, which hardly see H and put it too near the atom that it is bonded to.", "Measured: volume 10.03 Å³/atom (293 K, diffraction)."], "structure": {"cell": {"a": 4.72, "b": 5.574, "c": 10.104, "alpha": 83.45, "beta": 76.79, "gamma": 78.32}, "sites": [["C", "2i", 0.0199, 0.4633, 0.2411], ["C", "2i", 0.0517, 0.2827, 0.7941], ["C", "2i", 0.1986, 0.4495, 0.3311], ["C", "2i", 0.2452, 0.1555, 0.8861], ["C", "2i", 0.3524, 0.2473, 0.4108], ["H", "2i", 0.0483, 0.6852, 0.7957], ["H", "2i", 0.2325, 0.0951, 0.4307], ["H", "2i", 0.3684, 0.3088, 0.507], ["H", "2i", 0.4237, 0.82, 0.6454], ["H", "2i", 0.4808, 0.2118, 1.0063], ["O", "2i", 0.2319, 0.68, 0.3474], ["O", "2i", 0.3027, 0.9299, 0.9015], ["O", "2i", 0.3454, 0.3067, 0.9457], ["N", "2i", 0.0722, 0.8496, 0.2685]], "relaxed_in": "r²SCAN+rVV10", "before_relaxation": {"source": "a measured one from the Crystallography Open Database", "space_group": "P-1", "cell": {"a": 4.912, "b": 5.691, "c": 10.464, "alpha": 82.21, "beta": 79.72, "gamma": 78.96}, "sites": [["C", "2i", 0.0274, 0.471, 0.2391], ["C", "2i", 0.0502, 0.2811, 0.7954], ["C", "2i", 0.2024, 0.4564, 0.3264], ["C", "2i", 0.2432, 0.156, 0.8865], ["C", "2i", 0.3597, 0.2561, 0.4044], ["H", "2i", 0.0293, 0.6551, 0.7915], ["H", "2i", 0.2886, 0.1108, 0.4029], ["H", "2i", 0.3371, 0.2932, 0.4929], ["H", "2i", 0.4447, 0.7655, 0.6323], ["H", "2i", 0.4849, 0.1977, 0.9948], ["O", "2i", 0.2313, 0.6825, 0.3434], ["O", "2i", 0.2945, 0.9313, 0.9002], ["O", "2i", 0.345, 0.2937, 0.9441], ["N", "2i", 0.0692, 0.8493, 0.2657]]}}, "notes_on_the_results": {"notes": ["DFT reaches this structure both by itself and after a learned potential has taken the relaxation's first steps. No distortion of lower symmetry was looked for, except any that an order of spins or orbitals brings, so the crystal may be unstable against one.", "Its volume ends 10% smaller than in the measured structure from which it began. The calculation leaves out thermal and zero-point expansion.", "The strongest bonds, judged by their lengths, form separate C₅H₅O₃N groups, and the shortest contact between those is H–O at 1.57 Å. Between atoms other than H it is O–O at 2.59 Å.", "Another structure of this formula, a measured one (COD 2223524) in space group P2_1/c, made of separate C₅H₅O₃N molecules whose atoms are bonded differently, lies 133 meV per atom below the crystal. That structure has a formation energy of −0.506 eV per atom and 9.2 Å³ per atom, and is listed with 56 atoms in its primitive cell. On its own mesh of k-points, that structure's gap is 3.7 eV in r²SCAN+rVV10.", "No moments survive from a start with parallel spins.", "The band gap is indirect, from the zone-boundary point k = (0.5, 0.5, 0) to Γ. The least direct gap lies at a point near k = (0.04, 0.01, −0.08). Here k is in the reciprocal axes of the conventional cell."]}, "run_times": {"relaxation_and_ground_state": ["The learned potential PET-MAD, first guess at the structure, which DFT may not use (28 atoms): 20 s on 4 vCPUs (AMD EPYC).", "r²SCAN+rVV10 single point, 2 runs (28 atoms, spin-polarised): 6 s (32 k-points) and 9 s (40 k-points) on 16 vCPUs (AMD EPYC).", "r²SCAN+rVV10 relaxation, 5 runs (28 atoms): from 7 s (40 k-points, 2 steps) to 29 s (32 k-points, 18 steps) on 16 vCPUs (AMD EPYC), summing to 78 s.", "r²SCAN+rVV10 single point with band energies, 3 runs (28 atoms, 40 k-points): from 6 s (bands at 15 k-points) to 10 s (bands at 135 k-points) on 16 vCPUs (AMD EPYC), summing to 24 s.", "Together these used 33 vCPU-minutes."]}}